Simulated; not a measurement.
{"formula": "Cu3Pt3S8", "space_group": "R-3m", "property": "orbital make-up of the electronic states", "method": {"name": "r²SCAN, with Löwdin's projections of the states", "program": "our DFT code", "known_error": "In our tests on 61 crystals, our DFT code and VASP agreed within 0.05 eV on a centre and 1 point on a share nine times in ten, but another choice of orbitals often changes a share by 10 to 60% of itself, and typically moves a centre by 0.1 eV, or by 0.3 for an early metal's d and 0.7 for a metal's p."}, "notes": ["Our DFT code projects the states on free atoms' orbitals, made orthogonal by Löwdin's method, and our own script averages over energy, so counts and shares are approximate.", "A shell's centre is the mean energy of the middle 80% of its filled states, over all its element's atoms, and its marks are the means around their 10% and 90% points. Its count includes its share of the bonds, so a formally empty shell has one too.", "Energies are from the Fermi level, and states are counted down to −12 eV, or −17 for S 3p. A shell may have gaps between its marks, so its centre is a mean and needn't be a level. Weight in a distant band can pull a mark far out, and the centre too.", "Densities of states are of both spins, and are converged to about 5%, except beside narrow peaks and in dips. Those at the Fermi level are averaged over about 0.1 eV, so beside a steep edge they take in its tail.", "The rest of the states lies in shells that aren't named, such as most elements' outer s, or in no orbital, as between the atoms. Most metals' empty p shells aren't projected on, so their neighbours' counts and shares take in part of that weight.", "These states are calculated without spin–orbit coupling, which would split Pt 5d.", "The remaining notes are on the crystal's structure and ground state.", "r²SCAN can give a metal moments that are too large, or that the real one lacks, and can choose the wrong order."], "values": {"filled_shells": {"Cu 3d": {"electrons_per_atom": 9.6, "centre_eV": -2.54, "lower_mark_eV": -4.2, "upper_mark_eV": -1.3}, "Pt 5d": {"electrons_per_atom": 8.2, "centre_eV": -4.74, "lower_mark_eV": -6.9, "upper_mark_eV": -2.4}, "S 3p": {"electrons_per_atom": 4.6, "centre_eV": -4.27, "lower_mark_eV": -7.0, "upper_mark_eV": -1.2}}, "states_at_the_fermi_level_per_eV_per_atom": 0.21, "mean_states_per_eV_per_atom_in_ranges_from_the_fermi_level": {"−1.5 to 0 eV": 0.45, "−0.3 to 0 eV": 0.25, "0 to 0.3 eV": 0.23, "0 to 1.5 eV": 0.41}, "shares_at_the_fermi_level_percent": {"S 3p": 50, "Cu 3d": 40, "Pt 5d": 4, "the rest": 6}, "states_at_the_fermi_level_per_eV_per_atom_of_its_element": {"Cu 3d": 0.39, "Pt 5d": 0.038, "S 3p": 0.18}}, "structure": {"cell": {"a": 7.082, "c": 17.467}, "sites": [["Cu", "3a", 0, 0, 0], ["Cu", "6c", 0, 0, 0.4141], ["Pt", "9d", 0.5, 0, 0.5], ["S", "6c", 0, 0, 0.2375], ["S", "18h", 0.1536, 0.8464, 0.0886]], "relaxed_in": "r²SCAN", "starting_structure": "a calculated one from the Alexandria database"}, "ground_state": {"method": "r²SCAN", "program": "our DFT code", "energy_above_hull_meV_per_atom": 8, "magnetic_order": "antiferromagnetic"}, "notes_on_the_results": {"notes": ["Within 1.5 eV of the Fermi level the density of states, per eV and atom and averaged over about 0.1 eV, is highest (0.95) at the lower end of that range. Within 1.5 eV of the Fermi level it is lowest (0.11) at +0.40 eV."]}, "run_times": {"this_property": ["Our DFT code, r²SCAN single point with density of states (28 atoms, 6×6×6 k-mesh, 11×11×11 k-mesh for the density of states, spin-polarised): 2.5 min on 16 vCPUs (AMD EPYC)."]}}